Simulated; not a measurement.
{"formula": "Sr2SiO4", "space_group": "P2_1/c", "property": "core-level shift in X-ray photoemission", "of": {"line": "O 1s", "reference": "IrO₂, in space group 136"}, "method": {"name": "r²SCAN without spin–orbit coupling, with a core electron taken out of one atom in a supercell of 56 atoms, and the valence electrons relaxed (ΔSCF). Our own script subtracts the reference crystal's result", "program": "VASP 6.6.1, with our DFT code and pydefect 0.10.1 for a charged supercell's images", "known_error": "In our tests on 16 lines of oxides with a gap, 11 shifts were 0.4 to 1.5 eV above the measured ones, by 1.1 on average, and the others, which were Ti's and those of the narrow-gap Bi₂O₂Se, were up to 0.8 below them."}, "notes": ["The hole leaves the supercell charged. The screening part includes a correction of +0.72 eV for its periodic images, with the electrons' permittivity of 3.0 to 3.1 that our DFT code gives in r²SCAN.", "Counted from the valence band's top, as the known error's measurements of such crystals are too, a shift tells as much of that top as of the atom's charge. Counted from the Fermi level, as most spectra are, the line would lie higher by up to that top's real distance from the conduction band. The top is r²SCAN's, whose error differs between kinds of state, so a small shift between two crystals with unlike tops may be the functional's.", "The sites of O are numbered as the structure lists them, and a value without a site is the mean over its atoms.", "A positive shift is a higher binding energy than the reference's. The initial-state part is from the level's depth in the ground state, and the screening part is positive where the hole is screened less well than in the reference. Satellites, vibrations and surfaces are left out.", "The level's depth is from the crystal's own cell, and the screening part from two runs of the supercell with the same settings, with the hole and without. There the hole's atom is a species of its own, and the others may have softer PAW files.", "The reference was calculated at its measured structure.", "The remaining notes are on the crystal's structure and ground state.", "The gap in r²SCAN is typically 20 to 30% too narrow, by our tests."], "structure": {"cell": {"a": 5.672, "b": 7.089, "c": 11.007, "beta": 117.84}, "sites": [["Sr", "4e", 0.0296, 0.0004, 0.3026], ["Sr", "4e", 0.3135, 0.1579, 0.0767], ["Si", "4e", 0.3394, 0.7212, 0.0812], ["O", "4e", 0.155, 0.6773, 0.6411], ["O", "4e", 0.2428, 0.6817, 0.4291], ["O", "4e", 0.2908, 0.0042, 0.5699], ["O", "4e", 0.3459, 0.2307, 0.8222]], "relaxed_in": "r²SCAN", "starting_structure": "a calculated one from the Materials Project"}, "values": {"binding_energy_from_the_valence_band_top_eV": 528.41, "binding_energy_shift_eV": -1.59, "initial_state_part_eV": -3.97, "screening_part_eV": 2.38, "binding_energy_from_the_valence_band_top_by_site_eV": {"O1": 528.43, "O2": 528.53, "O3": 528.2, "O4": 528.47}, "binding_energy_shift_by_site_eV": {"O1": -1.57, "O2": -1.47, "O3": -1.8, "O4": -1.53}, "initial_state_part_by_site_eV": {"O1": -3.94, "O2": -3.84, "O3": -4.2, "O4": -3.92}, "screening_part_by_site_eV": {"O1": 2.37, "O2": 2.36, "O3": 2.4, "O4": 2.38}, "counted_from": "the valence band's top", "reference_counted_from": "the Fermi level"}, "ground_state": {"method": "r²SCAN", "program": "our DFT code", "energy_above_hull_meV_per_atom": 0, "magnetic_order": "none"}, "run_times": {"this_property": ["Our DFT code, r²SCAN DFPT permittivity and Born charges with their ground state (28 atoms, 24 k-points, further k-points of its own for the field's response): 14 s on 16 vCPUs (AMD EPYC).", "pydefect, image-charge correction: 1 s on 4 vCPUs (AMD EPYC).", "Its runs, timed or not, include those on its reference."]}}